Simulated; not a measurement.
{"formula": "SrMgPdSn2", "space_group": "I-4m2", "property": "orbital make-up of the electronic states", "method": {"name": "r²SCAN, with Löwdin's projections of the states", "program": "our DFT code", "known_error": "In our tests on 61 crystals, our DFT code and VASP agreed within 0.05 eV on a centre and 1 point on a share nine times in ten, but another choice of orbitals often changes a share by 10 to 60% of itself, and typically moves a centre by 0.1 eV, or by 0.3 for an early metal's d and 0.7 for a metal's p."}, "notes": ["Our DFT code projects the states on free atoms' orbitals, made orthogonal by Löwdin's method, and our own script averages over energy, so counts and shares are approximate.", "A shell's centre is the mean energy of the middle 80% of its filled states, over all its element's atoms, and its marks are the means around their 10% and 90% points. Its count includes its share of the bonds, so a formally empty shell has one too.", "Energies are from the Fermi level, and states are counted down to −12 eV, or −17 for Sn 5s and Sn 5p. A shell may have gaps between its marks, so its centre is a mean and needn't be a level. Weight in a distant band can pull a mark far out, and the centre too.", "Densities of states are of both spins, and are converged to about 5%, except beside narrow peaks and in dips. Those at the Fermi level are averaged over about 0.1 eV, so beside a steep edge they take in its tail.", "The rest of the states lies in shells that aren't named, such as most elements' outer s, or in no orbital, as between the atoms. Most metals' empty p shells aren't projected on, so their neighbours' counts and shares take in part of that weight.", "The empty d shell of Sr is projected on for the shares, and not for the counts.", "The d shell of Sr is wide enough to take in part of the neighbours' states, so its weight at the Fermi level can be too high.", "These states are calculated without spin–orbit coupling, which would split Sn 5p."], "structure": {"cell": {"a": 4.549, "c": 12.096}, "sites": [["Sr", "2a", 0, 0, 0], ["Mg", "2c", 0, 0.5, 0.25], ["Pd", "2d", 0, 0.5, 0.75], ["Sn", "4e", 0, 0, 0.382]], "relaxed_in": "r²SCAN", "starting_structure": "a calculated one from the Alexandria database"}, "values": {"filled_shells": {"Pd 4d": {"electrons_per_atom": 9.5, "centre_eV": -2.69, "lower_mark_eV": -3.6, "upper_mark_eV": -1.3}, "Sn 5s": {"electrons_per_atom": 1.6, "centre_eV": -7.41, "lower_mark_eV": -8.8, "upper_mark_eV": -3.0}, "Sn 5p": {"electrons_per_atom": 3.5, "centre_eV": -2.19, "lower_mark_eV": -4.7, "upper_mark_eV": -0.4}}, "states_at_the_fermi_level_per_eV_per_atom": 0.39, "mean_states_per_eV_per_atom_in_ranges_from_the_fermi_level": {"−1.5 to 0 eV": 0.61, "−0.3 to 0 eV": 0.51, "0 to 0.3 eV": 0.27, "0 to 1.5 eV": 0.23}, "shares_at_the_fermi_level_percent": {"Sn 5p": 55, "Sr 4d": 17, "Pd 4d": 16, "Sn 5s": 4, "the rest": 8}, "states_at_the_fermi_level_per_eV_per_atom_of_its_element": {"Sr 4d": 0.33, "Pd 4d": 0.32, "Sn 5s": 0.041, "Sn 5p": 0.53}}, "ground_state": {"method": "r²SCAN", "program": "our DFT code", "energy_above_hull_meV_per_atom": 58, "magnetic_order": "none"}, "notes_on_the_results": {"notes": ["Within 1.5 eV of the Fermi level the density of states, per eV and atom and averaged over about 0.1 eV, is highest (0.73) at −0.85 eV. Within 1.5 eV of the Fermi level it is lowest (0.20) at +1.30 eV."]}, "run_times": {"this_property": ["Our DFT code, r²SCAN single point with density of states, 2 runs (5 atoms, 8×8×8 k-mesh, 16×16×16 k-mesh for the density of states): 12 to 32 s each on 16 vCPUs.", "Of these, the runs added for the analysis of the shells (methods run: r²SCAN) used 8.5 vCPU-minutes.", "Of these, the runs added for the analysis of the Fermi level (methods run: r²SCAN) used 3.2 vCPU-minutes.", "A calculation may also rest on runs that weren't added for it."]}}